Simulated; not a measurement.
{"property": "binding of a point defect to a dislocation", "host": "Si", "host_structure": "diamond-cubic", "dislocation": "Frank partial of vacancy type", "burgers_vector": "1/3⟨111⟩, 3.14 Å long", "line": "⟨110⟩", "fault_plane": "{111}", "form": "5/7 ring, with every atom fourfold (rings as seen along the line), which in r²SCAN lies 0.07 eV/Å above the lowest form found", "defect": "interstitial Pd", "series": ["Interstitials at the Frank partial of vacancy type in Si, by defect", "Interstitial Pd at the dislocations of Si, by dislocation", "Interstitial Pd at the Frank partial of vacancy type in diamond-cubic elements, by host"], "definition": "The defect's energy in the perfect crystal less that at its best place found at the core, each over the same cell without it, so that a positive value means attraction. The defect is defined by the atoms added and removed, and may take any shape. The main value has the Fermi level at the middle of each method's own gap, and on each side the charge that HSE06 makes stable there, among those found. The cores' own bands keep their filling.", "cell": "A periodic cell of 616 atoms, 15.4 Å long along the line, has two straight dislocations of opposite sign, joined by a ribbon of intrinsic stacking fault. Each lies 16 Å from the nearest other, and the cell was strained to cancel its mean stress, except along the line. One dislocation takes the defect.", "method": "Plane-wave PAW DFT in our DFT code, at 0 K, with no vibrations or spin–orbit coupling. Every run has a cutoff of 330 eV (the middle of its fade, and below the program's default for many elements) and Gaussian smearing of 0.01 eV. r²SCAN relaxed the structures, at its own lattice. The values in HSE06 and a dielectric-dependent r²SCAN hybrid (8.5% exact exchange, which is 1/ε∞ in r²SCAN) are single points on those. Each supercell's energy follows our DFT code's search for lower electronic states, magnetic ones included. The reference is a perfect supercell of 576 atoms with the same length along the line. Forces are under 0.02 eV/Å, at the k-point (¼, ¼, ¼). Charged cells have Kumagai and Oba's correction, with r²SCAN's static permittivity (a mean of 11.7), and the two cells are aligned by the potential at the atoms farthest from the cores. A charge counts only where our own test finds its carriers bound to the defect, and not spread through the cell or along a core. A carrier that only a hybrid's own relaxation would trap is missed.", "search": "At the core the learned potential PET-MAD made 96 relaxations, from unlike hollows and other places and from random leaps. At each charge of the main search another learned potential relaxed 76 starts. In 40 more in all, the interstitial had changed places with a near atom. DFT relaxed 8 structures: the lowest of those, and at other charges its own lowest. The perfect crystal was searched likewise, with 5 in DFT.", "known_errors": "This kind of calculation missed its small check against measurements. In Si, r²SCAN binds neutral O 44% and neutral B 90% more strongly than measured, and neutral Au 53% more weakly, though measurements average over sites. A weaker check of sites, mostly against images of nitride alloys, passed with 9 of 10: in eight cases in GaN, AlN and diamond (four from one experiment) r²SCAN puts the solute on the observed side of the core, as its size alone would, and in GaN it picks the dislocation that gathers more Al, but not the one that gathers more Mg. Binding energies in other hosts, and the charge levels, are unchecked. In 15 repeats, a cell with 1.8 times the atoms changed r²SCAN's binding by 0.025 eV (3%) on average, and by up to 0.08 eV (20%) for a charged dopant in GaAs. In 5, a longer line changed it by 0.016 eV (1%) on average. In 29 random cases, two searches from different seeds, one twice as wide and neither with exchanges of atoms, gave main values within 0.05 eV in 25. For a vacancy and an interstitial in SiC they differed by 0.6 and 0.7 eV (19 and 66%). In 6 cases the energy at some charge differed by over 0.1 eV, so the other charges and the levels are less sure. On 67 bindings in 14 semiconductors, r²SCAN in VASP differed by 0.024 eV (2%) on average, and at most by 0.18 eV (43%), for Cu in InP. That leaves out five in which VASP ended in another spin state, and those in which it gave no value. In 58 tests of r²SCAN, PBEsol and RPBE on small cells, these settings gave forces within 0.5% of those at 600 eV with the default cores.", "charge": {"at_the_core": 0, "in_the_perfect_crystal": 0}, "binding_energy_eV": {"r²SCAN": 1.09, "HSE06": 1.06, "dielectric-dependent r²SCAN hybrid": 1.1}, "agreement": "All find attraction. They span 0.04 eV, or 4% of their mean size.", "by_charge": {"+2": {"r²SCAN at the core": "leaves holes in a band", "r²SCAN in the perfect crystal": "leaves holes in a band"}, "0": {"r²SCAN at the core": "8 Si at 2.37–2.96 Å, 0.0 μB", "r²SCAN in the perfect crystal": "10 Si at 2.46–2.76 Å, 0.0 μB", "binding_eV": {"r²SCAN": 1.09, "HSE06": 1.06}}, "−2": {"r²SCAN at the core": "leaves electrons in a band", "r²SCAN in the perfect crystal": "leaves electrons in a band"}}, "charge_levels": {"about": "Transitions between the charges that count, in eV above the perfect crystal's valence edge, so with no shallow, hydrogen-like ones. HSE06 has only the charges that r²SCAN makes stable, or nearly so, in or near its gap, at the core or in the crystal. The core's are given only within the window in which the clean core stays neutral, as judged by the clean array's bands and by opening a bond to trap two carriers.", "r²SCAN": {"crystal's_gap": 0.77, "in_the_perfect_crystal": "none found", "window": [0.15, 0.54], "at_the_core": "none found", "binding_eV_with_the_Fermi_level_at_the_window's_ends": [1.09, 1.09]}, "HSE06": {"crystal's_gap": 1.15, "in_the_perfect_crystal": "none found", "window": [0.17, 0.92], "at_the_core": "none found", "binding_eV_with_the_Fermi_level_at_the_window's_ends": [1.06, 1.06]}}, "by_place": {"about": "r²SCAN's binding at each unlike place that it relaxed, with the charge 0 there and in the perfect crystal.", "columns": ["x from the core's middle (Å)", "y", "the clean site's volume (% over the crystal's)", "nearest atoms", "binding (eV)"], "rows": [[2.0, 1.3, 6.6, "8 Si at 2.37–2.96 Å", 1.09], [1.7, -1.0, 2.5, "5 Si at 2.31–2.59 Å", 1.09], [1.2, 1.4, 1.5, "5 Si at 2.30–2.82 Å", 1.03], [2.4, 0.3, 4.3, "6 Si at 2.42–2.58 Å", 0.9], [1.2, -1.9, 3.9, "7 Si at 2.31–2.87 Å", 0.69]]}, "structures_in_r²SCAN": {"about": "Of the main states. Atoms are given in Å from the guest, with z along the line, and at the core y normal to {111}. The crystal's nearest neighbours are 2.36 Å apart. An interstitial's clean site is the six nearest atoms of the clean cell. A Löwdin charge depends on its basis, and suits only a comparison of the two places.", "clean_core": {"period_ang": 3.85, "in_7.70_ang_of_line": {"rings_of_3_4_5_or_7_atoms": {"5": 4, "7": 6}, "atoms_without_their_four_usual_neighbours": {}}, "shortest_and_longest_bonds_ang": {"Si–Si": [2.26, 2.56]}, "least_and_greatest_bond_angle_deg": [85, 134]}, "at_the_core": {"ang_from_the_core's_middle": 2.4, "side": "away from the extra half-plane (stretched)", "clean_site's_Voronoi_volume_percent_over_the_crystal's": 6.6, "electron's_potential_energy_at_the_clean_site_over_the_far_atoms'_eV": -0.33, "nearest_atoms": "8 Si at 2.37–2.96 Å", "host_atoms_that_moved_over_0.3_bonds": 0, "Lowdin_charge_e": 0.39, "moment_added_to_the_cell_muB": 0.0, "atoms": ["Pd 0.00 0.00 0.00", "Si 0.64 1.66 -1.57", "Si 0.79 -1.30 1.93", "Si 0.73 -1.41 -1.89", "Si -0.31 -2.47 -0.08", "Si -0.40 2.61 0.39", "Si 0.63 1.39 2.20", "Si -2.29 -1.48 -0.99", "Si -2.82 -0.17 0.88", "Si -2.68 2.15 0.59", "Si -2.31 -1.42 2.87", "Si 2.94 2.16 -1.62", "Si 2.99 -2.04 -1.78", "Si -2.88 -0.19 -2.95", "Si 3.02 -2.02 2.06", "Si 2.90 2.11 2.22", "Si 4.04 1.26 0.28"]}, "in_the_perfect_crystal": {"nearest_atoms": "10 Si at 2.46–2.76 Å", "host_atoms_that_moved_over_0.3_bonds": 0, "Lowdin_charge_e": 0.43, "moment_added_to_the_cell_muB": 0.0, "relaxation_volume_from_the_cell's_pressure_ang3": 7.8, "atoms": ["Pd 0.00 0.00 0.00", "Si -2.31 -0.83 0.00", "Si 0.01 2.46 0.00", "Si 1.17 -0.82 2.00", "Si 1.17 -0.82 -2.00", "Si -2.23 1.58 0.00", "Si -1.11 -1.59 1.94", "Si 1.13 1.58 1.94", "Si -1.11 -1.59 -1.94", "Si 1.13 1.58 -1.94", "Si 2.25 -1.59 0.00"]}}, "run_times": ["r²SCAN relaxation of the host alone in the dipole's cell, with a search for lower electronic states, in our DFT code (616 atoms): 462 s on 32 vCPUs (AMD EPYC).", "a search of a defect's sites and shapes, with the learned potential PET-MAD, 2 runs (576 to 616 atoms): 228 to 522 s each on 16 vCPUs (AMD EPYC).", "r²SCAN relaxation of the defect in the dipole's cell, with a search for lower electronic states, in our DFT code, 8 runs (617 atoms): 41 to 59 s each on one H100.", "relaxations with a learned potential, and not DFT, 8 runs (577 to 617 atoms): 5 to 21 s each on one shared H100.", "HSE06 single point of the defect in the dipole's cell, with a search for lower electronic states, in our DFT code (617 atoms): 63 s on one H100.", "HSE06 single point of the host alone in the dipole's cell, with a search for lower electronic states, in our DFT code (616 atoms): 51 s on one H200.", "r²SCAN relaxation of carriers that the clean core traps, in the dipole's cell, with a search for lower electronic states, in our DFT code, 2 runs (616 atoms): 401 to 707 s each on 32 vCPUs (AMD EPYC).", "dielectric-dependent r²SCAN hybrid single point of the defect in the dipole's cell, with a search for lower electronic states, in our DFT code (617 atoms): 75 s on one H100.", "dielectric-dependent r²SCAN hybrid single point of the host alone in the dipole's cell, with a search for lower electronic states, in our DFT code (616 atoms): 67 s on one H200.", "r²SCAN relaxation of the host alone in the perfect supercell, with a search for lower electronic states, in our DFT code (576 atoms): 321 s on 32 vCPUs (AMD EPYC).", "r²SCAN relaxation of the defect in the perfect supercell, with a search for lower electronic states, in our DFT code, 5 runs (577 atoms): 36 to 53 s each on one H100.", "HSE06 single point of the defect in the perfect supercell, with a search for lower electronic states, in our DFT code (577 atoms): 53 s on one H100.", "HSE06 single point of the host alone in the perfect supercell, with a search for lower electronic states, in our DFT code (576 atoms): 47 s on one H100.", "dielectric-dependent r²SCAN hybrid single point of the defect in the perfect supercell, with a search for lower electronic states, in our DFT code (577 atoms): 66 s on one H100.", "dielectric-dependent r²SCAN hybrid single point of the host alone in the perfect supercell, with a search for lower electronic states, in our DFT code (576 atoms): 56 s on one H200."]}